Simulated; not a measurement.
{"formula": "Ca2NiZn3Ge4", "space_group": "P-4m2", "property": "optical response and colour of a metal", "method": {"name": "r²SCAN", "program": "dft", "known_error": "In our tests on 21 metals, its reflectance near 633 nm missed the measured one by 4 percentage points in the median, but by 19 to 28 in copper, TiN and AuAl₂, and in an earlier test by 38 in VN."}, "notes": ["The spectrum is that of independent particles, without local fields or spin–orbit coupling. The free electrons' damping isn't calculated, but taken as 0.1 eV. The transitions between bands are smeared by 0.1 eV, and their lifetimes, which would smooth peaks and dips, are left out.", "A reflectance is a flat surface's at normal incidence, and the colour is that of its mirror reflection in daylight. They and ε are means over polarisations. The film is free-standing and has that mean ε, and the sunlight is AM1.5G. The sphere is far smaller than the wavelength, and a value for a range is a mean over photon energy. The dip is the lowest clear local minimum from 390 to 750 nm, and its place is only rough.", "The lowest plasmon is taken as the first energy at which ε₁ rises through zero with an ε₂ under 2, or under 5 if that zero is sharp. The strongest peak of energy loss can lie far higher. Over 8 eV ε₁ often grazes zero, so the plasmon can be many eV wide, and another zero could have counted. Its energy hasn't been tested against measurement."], "structure": {"cell": {"a": 4.169, "c": 10.538}, "sites": [["Ca", "2g", 0, 0.5, 0.2375], ["Ni", "1a", 0, 0, 0], ["Zn", "1b", 0.5, 0.5, 0], ["Zn", "2g", 0, 0.5, 0.6427], ["Ge", "1c", 0.5, 0.5, 0.5], ["Ge", "1d", 0, 0, 0.5], ["Ge", "2g", 0, 0.5, 0.8742]], "relaxed_in": "r²SCAN", "starting_structure": "a calculated one from the Alexandria database"}, "values": {"unscreened_plasma_energy_of_free_electrons_eV": 4.87, "least_unscreened_plasma_energy_over_polarisations_eV": 3.71, "polarisation_of_plasmon_and_onset": "across c", "lowest_plasmon_eV": 14.37, "interband_onset_eV": null, "reflectance_percent": {"450 nm": 53, "550 nm": 48, "633 nm": 52, "650 nm": 54}, "permittivity_at_633_nm": {"ε1": 0.73, "ε2": 14}, "dip_in_reflectance": {"wavelength_nm": 560, "reflectance_percent": 47}, "interband_ε2": {"0.5 eV": 46, "0.75 eV": 34, "1 eV": 28, "1.25 eV": 20, "1.5 eV": 12, "2 eV": 14, "3 eV": 13, "5 eV": 8.7}, "colour_CIELAB": {"L*": 75, "a*": 3, "b*": -4, "C*": 5}, "sunlight_absorbed_by_an_opaque_piece_percent": 39, "daylight_through_a_10_nm_film_percent": 28, "width_of_hyperbolic_range_eV": 0.38, "absorption_of_a_small_sphere_in_water_um2_per_um3": {"400 to 700 nm": 17, "700 to 1350 nm": 5.5}, "mean_interband_ε2_from_800_to_2500_nm": 27}, "ground_state": {"method": "r²SCAN", "program": "dft", "energy_above_hull_meV_per_atom": 63, "magnetic_order": "none"}, "notes_on_the_results": {"notes": ["The free electrons' plasma energy is 4.87 eV (5.4 across c and 3.7 along c). The plasmon is given for light polarised across c, where the crystal conducts best. That polarisation's ε₁ first rises through zero at 2.17 eV, but with an ε₂ of 12 that is too damped to count as a plasmon. The lowest zero that is sharp, or has little loss, is the plasmon at 14.37 eV.", "Up to 8 eV, the mean ε₂ of the transitions between bands has local peaks of 18 at 2.5 eV and 13 at 4.0 eV. For light polarised across c, the ε₂ of the transitions between bands is already over 1 at 0.3 eV, the lowest energy that is looked at, so no onset is given. A clear window, in which it stays under 1 just above the plasmon, is looked for only where the plasmon lies under 5 eV.", "At 633 nm, by axis, ε is −4.1 + 10i across c and 10 + 23i along c.", "The absorption of a small sphere of it in water has no strong, clear peak between 0.5 and 5 eV, but rises to 59 μm² per μm³ by 5 eV. The sphere's plasmon needs ε₁ near −3.5 and a small ε₂.", "From 1.34 eV to 1.72 eV the crystal is hyperbolic: ε₁ is negative for one polarisation and positive for another, and in both larger in size than ε₂. The loss matters least at 1.40 eV, where ε is −25 + 18i across c and 8.3 + 5.8i along c. Its lower end is set by the positive ε₁, and just beyond it ε is 5.2 + 5.6i along c. Its upper end is set by the positive ε₁, and just beyond it ε is 17 + 18i along c."]}, "run_times": {"this_property": ["r²SCAN single point with independent-particle optics (10 atoms, 324 k-points, 162-point k-mesh for the optics, 135 bands, k·p interpolation between the k-points): 1.8 min on 4 vCPUs (AMD EPYC)."]}}